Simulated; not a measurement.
{"step": "TaBr2* → TaBr* + Br*", "face": "Al₃Ta(110)", "about": "Part of a network of reactions for the thermal atomic layer deposition of Al3Ta on itself. The slab was cut from the crystal at rev-vdW-DF2's lattice (a = 3.846, c = 8.550 Å), and is 8.1 Å thick, with its lowest 57% of atoms held and Al outermost. In rev-vdW-DF2 it had the lowest surface energy of 23 endings of 9 low-index faces that aren't polar, each in its smallest cell, at chemical potentials midway between those of the film's equilibria with its two neighbouring solids. In rev-vdW-DF2's tests of this slab with Cl, CO and an adatom, a finer k-mesh than the energies' moved an energy of adsorption by up to 0.01 eV (0.7%), a wider cell (where the site was the same) by 0.01 eV (0.6%), and more held layers by 0.04 eV (2.3%), where the percentages are of those energies' mean size.", "method": "Plane-wave PAW DFT in our DFT code. rev-vdW-DF2 made the structures and vibrations, from starts that learned potentials proposed, and r²SCAN+rVV10, optB88-vdW and RPBE are single points on those structures. optB88-vdW is close kin to rev-vdW-DF2, so their agreement shows little, and RPBE has no dispersion, so it binds large fragments too weakly. A star marks what is adsorbed. Each fragment is alone in its cell on a clean face, where a film that grows is crowded and rough. Energies are electronic, with no zero-point energy unless they say so. The slab is Al66Ta18, with its lowest 48 atoms held, in a cell of 1.40 nm² by 25 Å, with a dipole correction. Its k-mesh is 2×2 shifted for structures and 3×3 for energies, which are extrapolated from a Gaussian smearing of 0.2 eV. Each energy had a search for lower electronic states. rev-vdW-DF2's also tested for a magnet, and the other methods have spin only where it found one. Wavenumbers are with the slab held still, so by the reduced mass the stretch of a bond to one of its atoms is too low, by up to about half where that atom is much the lighter. Reactants and products are each at their lowest found, and apart, from runs that aren't among those timed here. Atoms count as bonded within 1.22 times the sum of their covalent radii plus 0.1 Å, and hollows of different stacking aren't told apart.", "search": "The learned potential PET-MAD began 18 scans and 40 guesses with the bonds half made, and refined the lowest, which it also tried at 24 other places. Another learned potential climbed from 32 copies of the lowest tops. DFT tried 4 of the lowest paths, and a lower one may exist. Moves between sites and conformers are taken to be faster than the step. One calculator jumped between all these structures, which is the likely cause of any warning on its trajectory's energy.", "known_errors": ["Against 15 barriers of small molecules on Ru, Rh, Ir and NiAl, derived from measurements (three are those of functionals that match molecular beams, one of them RPBE), the mean absolute error was 0.41 eV (46% of the mean size) in rev-vdW-DF2, 0.50 (55%) in r²SCAN+rVV10, 0.35 (39%) in optB88-vdW and 0.16 (18%) in RPBE. On average rev-vdW-DF2 put the 7 from the gas 0.56 eV (77%) too low, the 5 splittings on the surface 0.29 eV (31%) too low and the 3 recombinations 0.28 eV (22%) too high. In rev-vdW-DF2, 29 differences between them of over 0.2 eV (0.87 on average) were 58% off, and 86% had the right sign. So rev-vdW-DF2 missed our pass mark (0.2 eV and 25%, with differences under 50% off and 85% right in sign). RPBE met it. Trends between faces are barely tested. No measured case had a halogen, a precursor or a large ligand, or was on Mo or a silicide.", "In all 26 whole reactions that were checked against tabulated enthalpies (of metal halides, carbonyls and RuO₄), all four methods put the way from the gaseous precursor to the film too far uphill, by a mean 1.6 to 1.9 eV a molecule (47% to 57% of the mean size). Their spread doesn't show this error, and how it's shared among the steps is unknown.", "A random 162 steps were searched again on PET-MAD alone, about three times as hard and from another seed. In rev-vdW-DF2 its top was over 0.1 eV lower (about 14% of a typical barrier) in 24, and that much higher in 11. Only 10 of the lower ones were converged saddles that lead to the products, and those were at most 0.5 eV lower.", "As a test of the program alone, VASP made r²SCAN+rVV10 single points on the same structures for 1099 steps of smaller fragments without spin. Its barriers differed from our DFT code's by a mean 0.004 eV (0.6% of their mean size), and by at most 0.03."], "outcome": "The top is a saddle that was converged on DFT's forces, with a negative curvature along its mode. DFT relaxations from its two sides gave the structures before and after it. Those could stop at 0.05 eV/Å, so either may be a shelf and no true minimum.", "top_above_the_reactants_eV": {"rev-vdW-DF2": 0.65, "r²SCAN+rVV10": 0.72, "optB88-vdW": 0.62, "RPBE": 0.6, "range": "0.12 eV, 19% of their mean size (0.10 eV without RPBE)"}, "reaction_energy_eV": {"rev-vdW-DF2": 0.44, "r²SCAN+rVV10": 0.39, "optB88-vdW": 0.41, "RPBE": 0.24, "range": "0.20 eV, 54% of their mean size (0.05 eV without RPBE)", "signs": "agree"}, "rates": {"about": "By transition-state theory, at kT/h over the highest in free energy of the top and the two sides, with no tunnelling, diffusion or count of equivalent paths. Where two fragments meet, a constant is per site, and is to be multiplied by both coverages. The adsorbate's atoms vibrate harmonically on a rigid slab, with imaginary modes and those under 50 cm⁻¹ raised to that, which understates the entropy of what is loosely bound.", "°C": [200, 300, 400], "forward": {"rev-vdW-DF2_zero_point_change_to_the_top_eV": 0.0, "rev-vdW-DF2_prefactor_over_the_top_at_300_°C_per_s": "1.4e+12", "log10_rate_constant_per_s": {"rev-vdW-DF2": [5.2, 6.4, 7.3], "r²SCAN+rVV10": [4.5, 5.9, 6.8], "optB88-vdW": [5.6, 6.7, 7.5], "RPBE": [5.8, 6.9, 7.7], "range": [1.3, 1.0, 0.9], "range_without_RPBE": [1.1, 0.8, 0.7]}}, "backward": {"rev-vdW-DF2_zero_point_change_to_the_top_eV": -0.01, "rev-vdW-DF2_prefactor_over_the_top_at_300_°C_per_s": "2.2e+12", "log10_rate_constant_per_s": {"rev-vdW-DF2": [10.1, 10.5, 10.8], "r²SCAN+rVV10": [8.9, 9.5, 9.9], "optB88-vdW": [10.2, 10.6, 10.8], "RPBE": [8.6, 9.2, 9.7], "range": [1.6, 1.4, 1.1], "range_without_RPBE": [1.3, 1.1, 0.9]}}}, "in_rev-vdW-DF2": {"apart": {"TaBr2*": "Ta to 4 Al and 1 Ta", "TaBr*": "Ta to 5 Al", "Br*": "Br to 2 Al"}, "along_the_path": {"before": {"eV_against_the_top_on_the_structures_mesh": -0.67, "parting_Ta1–Br3_Å": 2.51, "bonded": "Ta to 4 Al and 1 Ta"}, "top": {"eV_against_the_top_on_the_structures_mesh": 0.0, "parting_Ta1–Br3_Å": 4.18, "bonded": "Ta to 5 Al and 1 Ta; Br to 1 Al"}, "after": {"eV_against_the_top_on_the_structures_mesh": -0.14, "parting_Ta1–Br3_Å": 5.75, "bonded": "Ta to 5 Al and 1 Ta; Br to 2 Al"}}, "at_the_top": {"bonds_to_the_slab_Å": {"Ta1–Ta(s)": [2.6], "Ta1–Al(s)": [2.7, 2.7, 2.95, 2.96, 3.17], "Br3–Al(s)": [2.39]}, "own_bonds_Å": {"Ta1–Br2": 2.49}, "bader_charge_e": -1.29, "bader_charges_e": {"Ta1": 0.04, "Br2": -0.55, "Br3": -0.78}, "work_function_eV": {"clean": 4.01, "with_it": 4.69}, "d_band_centre_of_the_bonded_atoms_when_clean_eV": 0.47, "largest_move_of_a_slab_atom_Å": 0.26, "wavenumbers_cm-1": "19i 22 35 36 58 107 138 161 227", "structure_Å": "Ta1 0.00 0.00 1.20; Br2 1.82 0.09 2.89; Br3 -3.48 1.87 2.59; Ta(s) 0.46 -0.02 -1.36; Al(s) -2.28 0.02 -1.00; Al(s) 1.72 -2.12 0.06; Al(s) -0.99 2.28 0.16; Al(s) -1.03 -2.28 0.20; Al(s) 1.73 2.10 0.04; Al(s) -3.71 2.12 0.22"}}, "run_times": ["a search for a fragment's poses with the learned potential PET-MAD (87 atoms): 285 s on 16 vCPUs (AMD EPYC).", "a search for a step's saddles with the learned potential PET-MAD (87 atoms): 610 s on 16 vCPUs (AMD EPYC).", "rev-vdW-DF2 search for a saddle and its ends in our DFT code, with the learned potential PET-MAD choosing the steps, 2 runs (87 atoms): 495 to 4,288 s each on 16 vCPUs (AMD EPYC, Intel Xeon).", "rev-vdW-DF2 relaxation of a slab in our DFT code (84 atoms): 35 s on 16 vCPUs (AMD EPYC).", "rev-vdW-DF2 single point on a slab in our DFT code, with a search for lower electronic states, 3 runs (84 to 87 atoms): 18 to 1,072 s each on 16 vCPUs (AMD EPYC, Intel Xeon).", "r²SCAN+rVV10 single point on a slab in our DFT code, with a search for lower electronic states, 2 runs (84 to 87 atoms): 126 to 207 s each on 16 vCPUs (AMD EPYC).", "optB88-vdW single point on a slab in our DFT code, with a search for lower electronic states, 2 runs (84 to 87 atoms): 29 to 180 s each on 16 vCPUs (AMD EPYC, Intel Xeon).", "RPBE single point on a slab in our DFT code, with a search for lower electronic states, 2 runs (84 to 87 atoms): 28 to 37 s each on 16 vCPUs (AMD EPYC).", "searches for saddles and their ends with a learned potential, and not DFT (87 atoms): 7 s on one shared H100.", "rev-vdW-DF2 force constants of an adsorbate by finite differences in our DFT code (87 atoms): 457 s on 16 vCPUs (AMD EPYC)."]}